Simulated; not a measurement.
{"formula": "Fe7Co", "space_group": "Im-3m", "property": "vacancy", "of": {"defect": "Co vacancy", "charge": 0}, "method": {"name": "r²SCAN supercell, relaxed in a fixed cell", "program": "dft", "known_error": "In 25 pure metals the vacancy's energy was 0.3 eV from the measured one on average and up to 1.1 eV off; no alloy or metallic compound was checked, and of magnetic compounds only two oxides, whose O vacancies were 0.3 and 0.9 eV too high."}, "notes": ["It is in a ferromagnetic supercell of 64 atoms that repeats every 9.9 Å.", "In the compound the chemical potential of Co is at most its element's, and wherever it is lower, the vacancy costs less by as much.", "The remaining notes are on the crystal's structure and ground state.", "r²SCAN puts the magnetic metals Cr, Fe and Co too low in energy beside many of their compounds, so one that has been made can seem unstable, most of all where that element is among its competing phases.", "r²SCAN can give a metal moments that are too large, or that the real one lacks, and can choose the wrong order."], "structure": {"cell": {"a": 5.694}, "sites": [["Fe", "6b", 0, 0.5, 0.5], ["Fe", "8c", 0.25, 0.25, 0.25], ["Co", "2a", 0, 0, 0]], "relaxed_in": "r²SCAN", "starting_structure": "a calculated one from the Materials Project"}, "values": {"formation_energy_with_its_atom_put_in_its_element_eV": 2.79, "the_same_with_no_atom_moved_eV": 3.1, "element_as": "ferromagnetic fcc Co (space group Fm-3m, lower in r²SCAN than its usual form)", "change_of_net_moment_muB": -1.1}, "ground_state": {"method": "r²SCAN", "program": "dft", "energy_above_hull_meV_per_atom": 8, "magnetic_order": "ferromagnetic"}, "notes_on_the_results": {"notes": ["Relaxing moves the nearest atoms: 14 Fe by between 0.10 Å inwards and 0.04 Å outwards.", "A learned potential (PET-OMat) gave DFT its first guess, and found no other low minimum by pushing the atoms around this vacancy."]}, "run_times": {"this_property": ["The learned potential PET-OMat, relaxations of a supercell with a vacancy (63 atoms, 1 defect position): 30 s on 16 vCPUs (AMD EPYC).", "r²SCAN relaxation in a fixed cell, 2 runs (3×3×3 k-mesh, spin-polarised, 4 steps): 43 s (63 atoms) and 95 s (64 atoms) on 16 vCPUs.", "r²SCAN single point, 2 runs (8 atoms, spin-polarised): 8 s (6×6×6 k-mesh) and 24 s (12×12×12 k-mesh) on 4 vCPUs (AMD EPYC).", "r²SCAN single point, 2 runs (63 atoms, spin-polarised): 40 s (3×3×3 k-mesh) and 2.2 min (6×6×6 k-mesh) on 16 vCPUs (AMD EPYC).", "Together these used 93 vCPU-minutes.", "Its runs, timed or not, include those on the perfect crystal, but not any shared ones behind its element's energy."]}}